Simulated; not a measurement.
{"formula": "TcHICl6", "space_group": "P1", "property": "refractive index and optical absorption", "method": {"name": "r²SCAN+rVV10 by independent particles, moved to HSE06's gap, without excitons, local fields, phonons or spin–orbit coupling", "program": "dft", "known_error": "We have no test on magnets, and in our tests on 54 other crystals with direct gaps over 1.2 eV, it missed the refractive index measured below the gap by 3% on average."}, "notes": ["In a magnet one shift for all transitions is crude, and those within an ion's own shell, which colour many such crystals, are missing. Local fields would lower the index and the absorption most for light polarised perpendicular to its chains. If p, d or f levels of I form a band edge, spin–orbit coupling mixes them, which can brighten a weak or forbidden transition, though not one that parity forbids.", "Spin–orbit coupling, which is left out, may change the gap and this spectrum.", "The onsets share the error of HSE06's gap. In our one test on a magnet of a 4d or 5d metal HSE06's gap was about 2 eV wider than the measured one, and in 44 magnetic insulators of 3d metals it missed by 0.7 eV on average.", "The remaining notes are on the crystal's structure and ground state.", "Without a U, the gap in r²SCAN+rVV10 of a compound with moments on an open d shell can be several times too narrow.", "r²SCAN+rVV10 can choose the wrong magnetic order, or give one to a crystal that really has none."], "values": {"refractive_index_at_long_wavelengths": 2.06, "electronic_permittivity": 4.22, "refractive_index_at_589_nm": 2.21, "refractive_index_at_589_nm_by_polarisation": {"at 48° from a": 1.99, "at 18° from b": 2.02, "along c": 2.57}, "birefringence_at_long_wavelengths": 0.443, "birefringence_at_589_nm": 0.579, "abbe_number": null, "onset_of_direct_absorption_at_1_per_μm_eV": 2.54, "onset_above_band_gap_eV": 0.04, "onset_of_direct_absorption_at_10_per_μm_eV": 2.96, "direct_absorption_at_589_nm_per_μm": 0, "efficiency_of_an_ideal_solar_cell_0.5_μm_thick_by_direct_absorption_percent": 11.2}, "structure": {"cell": {"a": 6.127, "b": 6.145, "c": 7.658, "alpha": 87.74, "beta": 84.48, "gamma": 59.97}, "sites": [["Tc", "1a", 0, 0, 0], ["H", "1a", 0.4982, 0.0185, 0.0273], ["I", "1a", 0.829, 0.3233, 0.5044], ["Cl", "1a", 0.0195, 0.7139, 0.8127], ["Cl", "1a", 0.2452, 0.7205, 0.1974], ["Cl", "1a", 0.336, 0.0162, 0.8433], ["Cl", "1a", 0.6249, 0.0199, 0.1694], ["Cl", "1a", 0.6918, 0.341, 0.8318], ["Cl", "1a", 0.9462, 0.3474, 0.1772]], "relaxed_in": "r²SCAN+rVV10", "starting_structure": "a calculated one from the Alexandria database"}, "ground_state": {"method": "r²SCAN+rVV10", "program": "dft", "energy_above_hull_meV_per_atom": 35, "magnetic_order": "antiferromagnetic"}, "notes_on_the_results": {"notes": ["Every transition is moved up by 0.97 eV, which makes the least direct gap 2.53 eV, as in HSE06. The band gap in HSE06 is 2.50 eV, and without phonons nothing is absorbed between the two.", "The transition across r²SCAN+rVV10's least direct gap is forbidden or nearly so: its Kane energy 2|p|²/m is under 0.01 eV. The first transition at that point whose mean Kane energy is 1 eV or more lies 2.75 eV higher.", "The polarisations' onsets lie close together: their spread, from where one reaches 1 per μm to where all do, is 0.03 eV.", "Up to 10 eV, the mean ε₂, smoothed by 0.1 eV, has 5 peaks, of which the lowest in energy and the most prominent are 2.5 at 3.1 eV, 4.9 at 4.5 eV, 4.5 at 5.7 eV and 3.4 at 7.6 eV.", "The mean index rises by 0.2708 from 656 to 486 nm, for an Abbe number of 4.5, which doesn't count, since the crystal absorbs at or near those wavelengths.", "Sunlight (AM1.5G) offers 6.2 mA/cm² above the band gap of 2.50 eV, of which a film 500 nm thick on a mirror, with no reflection at its front, absorbs 5.5. With only the radiative loss of a perfect absorber with that gap, a film's efficiency would be 11.2%."]}, "run_times": {"this_property": ["HSE06 single point with band energies (18 atoms, 18 k-points, bands at 8 k-points, spin-polarised): 48 s on 16 vCPUs (AMD EPYC).", "r²SCAN+rVV10 single point with independent-particle optics (18 atoms, 84 k-points, 174 bands, k·p interpolation between the k-points, spin-polarised): 6.0 min on 16 vCPUs (Intel Xeon).", "r²SCAN+rVV10 single point with independent-particle optics (18 atoms, 84 k-points, 1 k-point for the optics, 43 empty bands, spin-polarised): 1.9 min on 16 vCPUs (Intel Xeon).", "Together these used 2.3 vCPU-hours."]}}